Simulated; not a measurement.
{"formula": "TaMnFeGe", "space_group": "F-43m", "property": "Seebeck coefficient against doping and temperature", "of": {"carriers": "holes"}, "method": {"name": "Boltzmann equation at a constant relaxation time, on r²SCAN's bands with spin–orbit coupling", "program": "The DFT code and BoltzTraP2 26.3.1", "known_error": "In our tests on 18 doped crystals with gaps under 1 eV in r²SCAN, it missed 76 measured coefficients by 24 μV/K in the median, and nine in ten by under 100."}, "notes": ["BoltzTraP2 interpolated the bands from 80 k-points that symmetry leaves distinct, and misses further points near the edges by about 1 meV.", "In an intermetallic compound of a transition metal, HSE06 can make the gap far too wide.", "Each mass is that of one parabolic band with as many holes and the same conductivity or Seebeck coefficient. Those are of the holes alone, and count the undoped crystal's own among them.", "While one sign of carrier conducts, the coefficient depends on how the relaxation time changes with energy, and not on its length. The second set of values has scattering in proportion to the density of states, which in doped crystals missed measurements by more, nearly always falling short, and sometimes had the wrong sign.", "Doping only moves the Fermi level in the static crystal's bands, which is crude at 10²¹ per cm³. Phonon drag and polarons are left out, and whether the crystal can be so doped or so heated isn't calculated.", "The remaining notes are on the crystal's structure and ground state.", "r²SCAN puts the magnetic metals Cr, Fe and Co too low in energy beside many of their compounds, so one that has been made can seem unstable, most of all where that element is among its competing phases.", "In an intermetallic compound, boride, carbide or silicide of a transition metal, the gap in r²SCAN can be too wide as well as too narrow."], "caution": "Some of these results are doubtful; see the notes after them.", "structure": {"cell": {"a": 5.872}, "sites": [["Ta", "4a", 0, 0, 0], ["Mn", "4c", 0.25, 0.25, 0.25], ["Fe", "4d", 0.75, 0.75, 0.75], ["Ge", "4b", 0.5, 0.5, 0.5]], "relaxed_in": "r²SCAN", "starting_structure": "a calculated one from the Open Quantum Materials Database"}, "values": {"net_doping_per_cm3": [1e+18, 1e+19, 1e+20, 1e+21], "seebeck_coefficient_microvolt_per_K": {"300 K": [472, 285, 143, 47], "600 K": [405, 412, 234, 101], "900 K": [208, 283, 303, 160]}, "seebeck_coefficient_with_scattering_by_density_of_states_microvolt_per_K": {"300 K": [360, 174, 62, 11], "600 K": [377, 297, 133, 25], "900 K": [248, 264, 193, 53]}, "conductivity_over_relaxation_time_1e18_per_ohm_m_s": {"300 K": [0.043, 0.42, 3.8, 29], "600 K": [0.06, 0.36, 3.4, 26], "900 K": [0.57, 0.68, 2.8, 22]}, "undoped_seebeck_coefficient_microvolt_per_K": {"300 K": -95, "600 K": 192, "900 K": 198}, "undoped_seebeck_coefficient_with_scattering_by_density_of_states_microvolt_per_K": {"300 K": 193, "600 K": 281, "900 K": 246}, "undoped_conductivity_over_relaxation_time_1e18_per_ohm_m_s": {"300 K": 7.1e-05, "600 K": 0.043, "900 K": 0.56}, "undoped_carriers_of_each_sign_per_cm3": {"300 K": 750000000000000.0, "600 K": 8.1e+17, "900 K": 1.5e+19}, "fermi_level_below_the_valence_band_top_eV": {"300 K": [-0.07, 0.0, 0.08, 0.26], "600 K": [-0.19, -0.09, 0.04, 0.24], "900 K": [-0.19, -0.16, -0.03, 0.19]}, "conductivity_mass_in_electron_masses": {"300 K": [0.66, 0.67, 0.73, 0.96], "600 K": [0.78, 0.79, 0.82, 1.1], "900 K": [0.98, 0.99, 1.0, 1.3]}, "seebeck_mass_in_electron_masses": {"300 K": [0.85, 0.91, 1.2, 1.6], "600 K": [1.3, 1.3, 1.4, 1.8], "900 K": [1.7, 1.7, 1.7, 2.2]}, "highest_power_factor_over_relaxation_time_1e10_W_per_m_K2_s": {"300 K": 8.4, "600 K": 27, "900 K": 56}, "doping_at_that_power_factor_per_cm3": {"300 K": 2e+20, "600 K": 1e+21, "900 K": 1e+21}, "seebeck_coefficient_at_that_power_factor_microvolt_per_K": {"300 K": 105, "600 K": 101, "900 K": 160}, "gap_of_these_bands_eV": 0.52}, "ground_state": {"method": "r²SCAN", "program": "dft", "energy_above_hull_meV_per_atom": 171, "magnetic_order": "none"}, "notes_on_the_results": {"notes": ["The undoped crystal's own electrons and holes change the coefficient by 10 μV/K or more up to 10¹⁸ per cm³ at 600 K and up to 10¹⁹ at 900 K, and the second set's often at heavier doping and lower temperature too. Those values hang on the gap, and on giving electrons and holes the same relaxation time. HSE06 gives these bands a gap of 1.21 eV.", "The bands have a gap of 0.52 eV, against a gap of 0.59 eV without spin–orbit coupling.", "Within 0.3 eV of their top, the valence bands have maxima at Γ (one valley) and at Γ (one valley, shared by 2 bands, 0.06 eV lower).", "The undoped values hang on the gap, and the coefficient above all on the assumption that electrons and holes have the same relaxation time. At 300 K the two sets disagree even in its sign, so the bands alone don't settle it. At 300 K they hold only for a perfect crystal, since a real one's defects can outnumber so few carriers. At 300 K the coefficient can be tens of μV/K off, since the sums count no state over 18 kT from the Fermi level.", "The highest power factor is sought among the dopings of 10¹⁷ to 10²¹ per cm³ that give the coefficient the carriers' own sign, and leave the Fermi level within 0.5 eV of the gap. At 600 and 900 K it is still rising at one of those limits."]}, "run_times": {"this_property": ["r²SCAN+SOC single point with band energies, 3 runs (4 atoms, 7×7×7 k-mesh): from 8 s (bands at 17 k-points) to 12 s (bands at 60 k-points) on 4 vCPUs (AMD EPYC), summing to 31 s.", "BoltzTraP2, band interpolation and Boltzmann transport (4 atoms, 14 bands, 80 irreducible k-points): 24 s on 4 vCPUs (Intel Xeon).", "BoltzTraP2, band interpolation and search for valleys (4 atoms, 14 bands, 80 irreducible k-points): 7 s on 4 vCPUs (Intel Xeon).", "Together these used 4.1 vCPU-minutes."]}}